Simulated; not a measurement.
{"formula": "ZrTiMnIr", "space_group": "F-43m", "property": "orbital make-up of the electronic states", "method": {"name": "r²SCAN, with Löwdin's projections of the states", "program": "our DFT code", "known_error": "In our tests on 61 crystals, our DFT code and VASP agreed within 0.05 eV on a centre and 1 point on a share nine times in ten, but another choice of orbitals often changes a share by 10 to 60% of itself, and typically moves a centre by 0.1 eV, or by 0.3 for an early metal's d and 0.7 for a metal's p."}, "notes": ["Our DFT code projects the states on free atoms' orbitals, made orthogonal by Löwdin's method, and our own script averages over energy, so counts and shares are approximate.", "A shell's centre is the mean energy of the middle 80% of its filled states, over all its element's atoms, and its marks are the means around their 10% and 90% points. Its count includes its share of the bonds, so a formally empty shell has one too.", "Energies are from the Fermi level, and states are counted down to −12 eV, or −17 for Zr 4d and Ti 3d. A shell may have gaps between its marks, so its centre is a mean and needn't be a level. Weight in a distant band can pull a mark far out, and the centre too.", "Densities of states are of both spins, and are converged to about 5%, except beside narrow peaks and in dips. Those at the Fermi level are averaged over about 0.1 eV, so beside a steep edge they take in its tail.", "The rest of the states lies in shells that aren't named, such as most elements' outer s, or in no orbital, as between the atoms. Most metals' empty p shells aren't projected on, so their neighbours' counts and shares take in part of that weight.", "These states are calculated without spin–orbit coupling, which would split Ir 5d."], "values": {"filled_shells": {"Zr 4d": {"electrons_per_atom": 3.2, "centre_eV": -3.11, "lower_mark_eV": -5.1, "upper_mark_eV": -1.2}, "Ti 3d": {"electrons_per_atom": 2.8, "centre_eV": -2.49, "lower_mark_eV": -4.7, "upper_mark_eV": -1.0}, "Mn 3d": {"electrons_per_atom": 6.0, "centre_eV": -1.5, "lower_mark_eV": -3.2, "upper_mark_eV": -0.9}, "Ir 5d": {"electrons_per_atom": 7.9, "centre_eV": -4.01, "lower_mark_eV": -4.9, "upper_mark_eV": -2.4}}, "states_at_the_fermi_level_per_eV_per_atom": 0.22, "mean_states_per_eV_per_atom_in_ranges_from_the_fermi_level": {"−1.5 to 0 eV": 0.96, "−0.3 to 0 eV": null, "0 to 0.3 eV": null, "0 to 1.5 eV": 1.42}, "shares_at_the_fermi_level_percent": {"Mn 3d": 27, "Ti 3d": 24, "Zr 4d": 19, "Ir 5d": 8, "the rest": 22}, "states_at_the_fermi_level_per_eV_per_atom_of_its_element": {"Zr 4d": 0.17, "Ti 3d": 0.21, "Mn 3d": 0.24, "Ir 5d": 0.068}}, "structure": {"cell": {"a": 6.28}, "sites": [["Zr", "4a", 0, 0, 0], ["Ti", "4b", 0.5, 0.5, 0.5], ["Mn", "4c", 0.25, 0.25, 0.25], ["Ir", "4d", 0.75, 0.75, 0.75]], "relaxed_in": "r²SCAN", "starting_structure": "a calculated one from the Alexandria database"}, "ground_state": {"method": "r²SCAN", "program": "our DFT code", "energy_above_hull_meV_per_atom": 131, "magnetic_order": "none", "kind_of_order_is_decided_in_this_method": false}, "notes_on_the_results": {"notes": ["No value is given for the mean density of states from −0.3 to 0 eV or from 0 to 0.3 eV, since the k-mesh may be too coarse for them.", "Within 1.5 eV of the Fermi level the density of states, per eV and atom and averaged over about 0.1 eV, is highest (2.70) at the lower end of that range.", "The remaining notes are on the crystal's structure and ground state.", "On another structure, a rougher run with a net moment of 1 μB held in the primitive cell lay 7.7 meV per atom below its counterpart without spin, though above the state that is given. Moments aren't ruled out on the given structure, so the magnetic order is in doubt."]}, "run_times": {"this_property": ["Our DFT code, r²SCAN single point with density of states (4 atoms, 10×10×10 k-mesh, 18×18×18 k-mesh for the density of states): 14 s on 4 vCPUs (AMD EPYC)."]}}